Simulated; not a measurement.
{"fragment": "CH3C(CH)NCHCHNC(CH3)CH3", "formula": "C8H12N2", "face": "NiAl(110)", "about": "Part of a network of reactions for the thermal atomic layer deposition of NiAl on itself. The slab was cut from the crystal at rev-vdW-DF2's lattice (a = 2.881 Å), and is 6.2 Å thick, with its lowest 50% of atoms held and Al and Ni outermost. In rev-vdW-DF2 it had the lowest surface energy of 8 endings of 5 low-index faces that aren't polar, each in its smallest cell, at chemical potentials midway between those of the film's equilibria with its two neighbouring solids. In rev-vdW-DF2's tests of this slab with Cl, CO and an adatom, a finer k-mesh than the energies' moved an energy of adsorption by up to 0.02 eV (1.2%), a wider cell (where the site was the same) by 0.01 eV (1.1%), and more held layers by 0.04 eV (2.9%), where the percentages are of those energies' mean size.", "method": "Plane-wave PAW DFT. rev-vdW-DF2 made the structures and vibrations, from starts that learned potentials proposed, and r²SCAN+rVV10, optB88-vdW and RPBE are single points on those structures. optB88-vdW is close kin to rev-vdW-DF2, so their agreement shows little, and RPBE has no dispersion, so it binds large fragments too weakly. A star marks what is adsorbed. Each fragment is alone in its cell on a clean face, where a film that grows is crowded and rough. Energies are electronic, with no zero-point energy unless they say so. The slab is Al56Ni56, with its lowest 56 atoms held, in a cell of 1.64 nm² by 25 Å, with a dipole correction. Its k-mesh is 2×2 shifted for structures and 3×3 for energies, which are extrapolated from a Gaussian smearing of 0.2 eV. Each energy had a search for lower electronic states. rev-vdW-DF2's also tested for a magnet, and the other methods have spin only where it found one. Free molecules and solids were relaxed in rev-vdW-DF2 too, in cells and meshes of their own, and each method has one cutoff for them and the slab. Atoms count as bonded within 1.22 times the sum of their covalent radii plus 0.1 Å, and hollows of different stacking aren't told apart. Wavenumbers are with the slab held still, so by the reduced mass the stretch of a bond to one of its atoms is too low, by up to about half where that atom is much the lighter.", "search": "The learned potential PET-MAD relaxed 112 starts, which were made by docking it at random sites. It then tried 96 changes to the lowest. Another learned potential relaxed 144 more starts. DFT relaxed 4 of the proposed structures.", "known_errors": ["Against 9 binding energies of H, O and small molecules on Ru, Rh and Ir, derived from measurements, the mean absolute error was 0.33 eV (29% of the mean size) in rev-vdW-DF2, 0.49 (43%) in r²SCAN+rVV10, 0.33 (29%) in optB88-vdW and 0.29 (25%) in RPBE. In rev-vdW-DF2, all of them were too strong. RPBE's error is mostly that of NH₃ and two alkanes, which it binds too weakly or not at all. In rev-vdW-DF2, 7 differences between them of over 0.2 eV (0.61 on average) were 25% off, and 100% had the right sign. So rev-vdW-DF2 missed our pass mark (0.2 eV and 25%, with differences under 50% off and 85% right in sign). Trends between faces are barely tested. No measured case had a halogen, a precursor or a large ligand, or was on Mo or a compound.", "A random 75 early fragments were searched again, about three times as hard and from another seed. In rev-vdW-DF2 that found a state over 0.1 eV lower (3% of a mean formation energy) in 6 of them, by at most 0.8 eV. The larger ones among them had had about 50 to 65 starts on PET-MAD, where later ones have 112."], "first_starts_that_became_something_else_on_PET-MAD": {"cyclo[C(CH3)CHN(C(CH3)2)CHCHN]*": 6, "cyclo[C(CH3)CHCH(NC(CH3)2)CHN]*": 2, "cyclo[C(CH3)2CHC(CH3)NCHCHN]*": 1, "cyclo[C(CH3)CHCH(CHNC(CH3)2)N]*": 1}, "formation_energy_eV": {"reaction": "8 CH4(g) + 2 NH3(g) → CH3C(CH)NCHCHNC(CH3)CH3* + 13 H2(g)", "rev-vdW-DF2": 8.1, "r²SCAN+rVV10": 9.05, "optB88-vdW": 7.94, "RPBE": 11.35, "range": "3.41 eV, 37% of their mean size (1.11 eV without RPBE)", "signs": "agree"}, "in_rev-vdW-DF2": {"bonded": "C to 1 Al and 1 Ni; N to 1 Al (×2); C to 1 Ni (×2)", "bonds_to_the_slab_Å": {"C1–Ni(s)": [2.0], "C1–Al(s)": [2.13], "N8–Al(s)": [1.88], "C9–Ni(s)": [2.2], "C11–Ni(s)": [2.03], "N13–Al(s)": [2.0]}, "own_bonds_Å": {"C1–C3": 1.41, "C3–C4": 1.5, "C3–N8": 1.36, "N8–C9": 1.4, "C9–C11": 1.42, "C11–N13": 1.45, "N13–C14": 1.3, "C14–C15": 1.5, "C14–C19": 1.49}, "bader_charge_e": -1.53, "bader_charges_e": {"C1": -0.68, "C3": 0.43, "C4": 0.02, "N8": -1.42, "C9": 0.29, "C11": 0.18, "N13": -1.33, "C14": 0.63, "C15": 0.01, "C19": -0.0}, "work_function_eV": {"clean": 4.87, "with_it": 3.59}, "d_band_centre_of_the_bonded_atoms_when_clean_eV": -1.54, "largest_move_of_a_slab_atom_Å": 0.29, "poses_and_their_eV_above_it_on_the_structures_mesh": [["C to 1 Al and 1 Ni; N to 1 Al (×2); C to 1 Ni (×2)", 0.0], ["C to 1 Al and 1 Ni; N to 1 Al and 1 Ni; C to 1 Ni (×2); N to 1 Al", 0.01], ["C to 1 Al and 1 Ni; N to 1 Al (×2); C to 1 Ni (×2)", 0.1]], "structure_Å": "C1 0.00 0.00 1.59; H2 0.88 0.04 2.24; C3 -1.18 0.41 2.25; C4 -1.18 1.12 3.56; H5 -0.20 1.05 4.05; H6 -1.95 0.72 4.24; H7 -1.40 2.20 3.41; N8 -2.36 0.19 1.61; C9 -3.60 0.77 1.91; H10 -3.61 1.76 2.40; C11 -4.79 0.00 1.95; H12 -5.63 0.43 2.49; N13 -4.70 -1.45 2.00; C14 -4.87 -2.06 3.13; C15 -5.14 -1.30 4.40; H16 -6.19 -0.94 4.40; H17 -5.02 -1.95 5.27; H18 -4.49 -0.42 4.49; C19 -4.84 -3.54 3.20; H20 -4.50 -4.00 2.26; H21 -4.19 -3.87 4.03; H22 -5.85 -3.93 3.42; Al(s) 0.12 1.43 0.02; Ni(s) 0.20 -1.11 -0.06; Al(s) -2.19 -0.48 -0.14; Ni(s) -4.75 0.66 0.03; Al(s) -4.63 -2.06 0.09"}, "run_times": ["a search for a fragment's poses with the learned potential PET-MAD (134 atoms): 1,529 s on 16 vCPUs (AMD EPYC).", "relaxations with a learned potential, and not DFT (134 atoms): 36 s on one shared H100.", "rev-vdW-DF2 relaxation of a slab, 5 runs (112 to 134 atoms): 39 to 394 s each on 16 vCPUs (AMD EPYC).", "rev-vdW-DF2 single point on a slab, with a search for lower electronic states, 4 runs (112 to 134 atoms): 30 to 575 s each on 16 vCPUs (AMD EPYC).", "r²SCAN+rVV10 single point on a slab, with a search for lower electronic states, 2 runs (112 to 134 atoms): 181 to 359 s each on 16 vCPUs (AMD EPYC).", "optB88-vdW single point on a slab, with a search for lower electronic states, 2 runs (112 to 134 atoms): 49 to 133 s each on 16 vCPUs (AMD EPYC).", "RPBE single point on a slab, with a search for lower electronic states, 2 runs (112 to 134 atoms): 39 to 111 s each on 16 vCPUs (AMD EPYC).", "rev-vdW-DF2 force constants of an adsorbate by finite differences in the DFT code, 4 runs (134 atoms): 1,112 to 2,111 s each on 16 vCPUs (AMD EPYC, Intel Xeon)."]}